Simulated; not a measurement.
{"formula": "La2Ni2Pd5In", "space_group": "P4/mbm", "property": "orbital make-up of the electronic states", "method": {"name": "r²SCAN, with Löwdin's projections of the states", "program": "our DFT code", "known_error": "In our tests on 61 crystals, our DFT code and VASP agreed within 0.05 eV on a centre and 1 point on a share nine times in ten, but another choice of orbitals often changes a share by 10 to 60% of itself, and typically moves a centre by 0.1 eV, or by 0.3 for an early metal's d and 0.7 for a metal's p."}, "notes": ["Our DFT code projects the states on free atoms' orbitals, made orthogonal by Löwdin's method, and our own script averages over energy, so counts and shares are approximate.", "A shell's centre is the mean energy of the middle 80% of its filled states, over all its element's atoms, and its marks are the means around their 10% and 90% points. Its count includes its share of the bonds, so a formally empty shell has one too.", "Energies are from the Fermi level, and states are counted down to −12 eV, or −17 for La 5d, In 5s and In 5p. A shell may have gaps between its marks, so its centre is a mean and needn't be a level. Weight in a distant band can pull a mark far out, and the centre too.", "Densities of states are of both spins, and are converged to about 5%, except beside narrow peaks and in dips. Those at the Fermi level are averaged over about 0.1 eV, so beside a steep edge they take in its tail.", "The rest of the states lies in shells that aren't named, such as most elements' outer s, or in no orbital, as between the atoms. Most metals' empty p shells aren't projected on, so their neighbours' counts and shares take in part of that weight.", "The d shell of La is wide enough to take in part of the neighbours' states, so its weight in the filled states and at the Fermi level can be too high.", "The f shell of La is empty in the free atom, so its count is mixed in from other states, and its weight in the filled states and at the Fermi level depends much on the projection.", "These states are calculated without spin–orbit coupling, which would split In 5p."], "values": {"filled_shells": {"La 5d": {"electrons_per_atom": 2.2, "centre_eV": -2.95, "lower_mark_eV": -4.9, "upper_mark_eV": -0.8}, "La 4f": {"electrons_per_atom": 0.2, "centre_eV": -2.01, "lower_mark_eV": -3.9, "upper_mark_eV": -0.6}, "Ni 3d": {"electrons_per_atom": 8.9, "centre_eV": -1.4, "lower_mark_eV": -3.3, "upper_mark_eV": -0.6}, "Pd 4d": {"electrons_per_atom": 9.3, "centre_eV": -3.06, "lower_mark_eV": -4.4, "upper_mark_eV": -1.4}, "In 5s": {"electrons_per_atom": 1.2, "centre_eV": -5.77, "lower_mark_eV": -7.3, "upper_mark_eV": -1.5}, "In 5p": {"electrons_per_atom": 2.1, "centre_eV": -2.79, "lower_mark_eV": -5.9, "upper_mark_eV": -0.4}}, "states_at_the_fermi_level_per_eV_per_atom": 0.4, "mean_states_per_eV_per_atom_in_ranges_from_the_fermi_level": {"−1.5 to 0 eV": 1.32, "−0.3 to 0 eV": 0.36, "0 to 0.3 eV": 0.41, "0 to 1.5 eV": 0.41}, "shares_at_the_fermi_level_percent": {"Ni 3d": 19, "La 5d": 19, "In 5p": 18, "Pd 4d": 17, "La 4f": 3, "In 5s": 2, "the rest": 23}, "states_at_the_fermi_level_per_eV_per_atom_of_its_element": {"La 5d": 0.38, "La 4f": 0.052, "Ni 3d": 0.38, "Pd 4d": 0.14, "In 5s": 0.065, "In 5p": 0.71}}, "structure": {"cell": {"a": 9.381, "c": 4.043}, "sites": [["La", "4g", 0.1717, 0.6717, 0], ["Ni", "4g", 0.3731, 0.8731, 0], ["Pd", "2c", 0, 0.5, 0.5], ["Pd", "8j", 0.0701, 0.2081, 0.5], ["In", "2a", 0, 0, 0]], "relaxed_in": "r²SCAN", "starting_structure": "a calculated one from the Alexandria database"}, "ground_state": {"method": "r²SCAN", "program": "our DFT code", "energy_above_hull_meV_per_atom": 23, "magnetic_order": "none"}, "notes_on_the_results": {"notes": ["Within 1.5 eV of the Fermi level the density of states, per eV and atom and averaged over about 0.1 eV, is highest (2.21) at −0.95 eV. It stays above half of that from −1.93 to −0.53 eV, which reaches beyond those 1.5 eV. Within 1.5 eV of the Fermi level it is lowest (0.25) at +0.50 eV."]}, "run_times": {"this_property": ["Our DFT code, r²SCAN single point with density of states (20 atoms, 144 k-points, 784-point k-mesh for the density of states): 2.2 min on 16 vCPUs (Intel Xeon)."]}}